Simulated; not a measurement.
{"conductor": "Pt (fcc)", "space_group": "Fm-3m (225)", "shape": "a free-standing (100) film", "atoms_in_the_bare_cut's_repeat": "Pt6", "nominal_thickness_nm_at_PBEsol's_lattice": 1.18, "series": ["The (100) films of Pt (fcc)", "Conductors' bare films of about 1.15 nm in thickness"], "about": "The ballistic conductance counts the channels that are open along the current, with the atoms at rest. It's the most that this perfect periodic structure could pass, with ideal contacts, and isn't a resistivity: a real line conducts far less once it's longer than a mean free path, and roughness can scatter its surface's states most.", "method": "Plane-wave PAW DFT in VASP, in PBEsol, r²SCAN, RPBE and PBEsol+SOC, at 450 eV, with the datasets Pt, about 15 Å of vacuum and no dipole correction. The structure is PBEsol's, and in r²SCAN and RPBE it's scaled evenly to that method's own bulk volume, without being relaxed again. PBEsol+SOC adds spin–orbit coupling to PBEsol's converged potential, without further self-consistency. The self-consistent run, which gives the work function, has a Gaussian smearing of 0.06 eV, and k-points that span 60 Å or more. In its fixed potential we took the bands and their slopes at 1345 k-points in PBEsol, on a mesh that is 3 times as fine near the Fermi level. Our own script then continued each level linearly across its cell of that mesh, found the chemical potential at 300 K, and averaged the number of open channels over the electrons' energies. The bulk's values are calculated likewise, along the same direction. The nominal thickness is that of a layer that holds the conductor's atoms at the bulk's mean volume for an atom. The excess energy is at 0 K, over as much of the bulk crystal as its atoms make. 1 fΩ m² is 10⁻¹⁵ Ω m², and one quantum is 77.5 µS.", "structure_found_by": "It's a flat cut through the crystal. It keeps PBEsol's bulk lattice along its plane, in the shortest repeat. PBEsol relaxed all its atoms, both as cut and from a shaken start with no symmetry. The shaken one ended no lower, to within 4 meV, so PBEsol then relaxed the other. Longer repeats and other packings weren't searched, so it needn't be the lowest form, and a real film might reconstruct or break up. PBEsol's relaxation has 0.1 eV of smearing, and k-points that span 40 Å or more. With those it also tried a start with parallel moments and one with mixed signs. No moment of 0.1 μB stayed that lowers the cell by 3 meV, so the final runs start with no spin.", "tests": "Our sums gave free electrons' exact conductance within 1% in one, two and three dimensions, but they can miscount at a node or a small gap, usually upwards, unless the mesh there is very fine. Several metals' bulk conductances are within about 1% of those that a second code, our DFT code, gave by another method, and CoSi's and CuAl2's within 3%. A finer mesh moved most tested bulks' by at most about 1%. In seven films, of Cu, Ru, Mo, NiAl, MoP, CoSi and NbAs, a cutoff of 600 eV, 5 Å more vacuum, denser k-points or a finer mesh for the bands moved r²SCAN's conductance by at most 1.1%, its excess energy by 0.4% and its work function by 0.03 eV (0.7%). ", "lab_check": "The conductance hasn't been checked against measurements. The work functions missed our check, on 24 clean faces of ten elements, in films of 1.5 nm or more, against Derry, Kern and Worth's recommended values (as arXiv:1902.07811 quotes them). On average r²SCAN's were 0.28 eV (5.9%) off, PBEsol's 0.20 eV (4.2%) and RPBE's 0.41 eV (8.7%), mostly too low, where our mark was 5%. Their changes between faces were 38 to 43% off, against a mark of 35%, though about 89% had the right sign.", "results": {"PBEsol": {"ballistic_conductance_along": {"[011]": {"in_quanta_of_2e2_over_h_per_nm_of_width": 23.9, "per_area_of_the_cross_section_per_fOhm_m2": 1.57, "the_bulk's_per_fOhm_m2": 2.14, "over_the_bulk's": 0.736, "quanta_with_the_chemical_potential_shifted_by_eV": {"-0.2": 27.5, "-0.1": 26.7, "+0.1": 21.3, "+0.2": 19.7}, "conductivity_over_the_bulk's_if_all_states_had_one_lifetime": 0.52}, "[001]": {"in_quanta_of_2e2_over_h_per_nm_of_width": 23.7, "per_area_of_the_cross_section_per_fOhm_m2": 1.56, "the_bulk's_per_fOhm_m2": 2.19, "over_the_bulk's": 0.714, "quanta_with_the_chemical_potential_shifted_by_eV": {"-0.2": 28.9, "-0.1": 27.4, "+0.1": 20.3, "+0.2": 18.7}, "conductivity_over_the_bulk's_if_all_states_had_one_lifetime": 0.52}}, "density_of_states_at_the_chemical_potential_per_eV_and_atom_of_the_conductor": 1.98, "the_bulk's_density_of_states": 2.0, "work_function_eV": 5.8, "excess_energy_eV_per_atom": 0.358, "excess_energy_per_nominal_surface_J_m2": 2.24}, "r²SCAN": {"lengths_scaled_by": 1.0068, "ballistic_conductance_along": {"[011]": {"in_quanta_of_2e2_over_h_per_nm_of_width": 22.7, "per_area_of_the_cross_section_per_fOhm_m2": 1.49, "the_bulk's_per_fOhm_m2": 2.03, "over_the_bulk's": 0.733, "quanta_with_the_chemical_potential_shifted_by_eV": {"-0.2": 26.5, "-0.1": 25.5, "+0.1": 20.3, "+0.2": 19.2}, "conductivity_over_the_bulk's_if_all_states_had_one_lifetime": 0.514}, "[001]": {"in_quanta_of_2e2_over_h_per_nm_of_width": 22.4, "per_area_of_the_cross_section_per_fOhm_m2": 1.47, "the_bulk's_per_fOhm_m2": 2.07, "over_the_bulk's": 0.709, "quanta_with_the_chemical_potential_shifted_by_eV": {"-0.2": 27.7, "-0.1": 25.9, "+0.1": 19.3, "+0.2": 18.2}, "conductivity_over_the_bulk's_if_all_states_had_one_lifetime": 0.514}}, "density_of_states_at_the_chemical_potential_per_eV_and_atom_of_the_conductor": 1.91, "the_bulk's_density_of_states": 1.97, "work_function_eV": 5.74, "excess_energy_eV_per_atom": 0.332, "excess_energy_per_nominal_surface_J_m2": 2.05}, "RPBE": {"lengths_scaled_by": 1.0189, "ballistic_conductance_along": {"[011]": {"in_quanta_of_2e2_over_h_per_nm_of_width": 22.9, "per_area_of_the_cross_section_per_fOhm_m2": 1.48, "the_bulk's_per_fOhm_m2": 2.01, "over_the_bulk's": 0.736, "quanta_with_the_chemical_potential_shifted_by_eV": {"-0.2": 27.0, "-0.1": 25.9, "+0.1": 19.9, "+0.2": 18.9}, "conductivity_over_the_bulk's_if_all_states_had_one_lifetime": 0.509}, "[001]": {"in_quanta_of_2e2_over_h_per_nm_of_width": 22.6, "per_area_of_the_cross_section_per_fOhm_m2": 1.46, "the_bulk's_per_fOhm_m2": 2.06, "over_the_bulk's": 0.709, "quanta_with_the_chemical_potential_shifted_by_eV": {"-0.2": 28.3, "-0.1": 26.4, "+0.1": 19.0, "+0.2": 17.9}, "conductivity_over_the_bulk's_if_all_states_had_one_lifetime": 0.509}}, "density_of_states_at_the_chemical_potential_per_eV_and_atom_of_the_conductor": 2.16, "the_bulk's_density_of_states": 2.21, "work_function_eV": 5.51, "excess_energy_eV_per_atom": 0.266, "excess_energy_per_nominal_surface_J_m2": 1.6}, "PBEsol+SOC": {"ballistic_conductance_along": {"[011]": {"in_quanta_of_2e2_over_h_per_nm_of_width": 19.5, "per_area_of_the_cross_section_per_fOhm_m2": 1.28, "the_bulk's_per_fOhm_m2": 1.76, "over_the_bulk's": 0.728, "quanta_with_the_chemical_potential_shifted_by_eV": {"-0.2": 21.7, "-0.1": 20.7, "+0.1": 18.6, "+0.2": 18.1}, "conductivity_over_the_bulk's_if_all_states_had_one_lifetime": 0.511}, "[001]": {"in_quanta_of_2e2_over_h_per_nm_of_width": 18.7, "per_area_of_the_cross_section_per_fOhm_m2": 1.23, "the_bulk's_per_fOhm_m2": 1.76, "over_the_bulk's": 0.7, "quanta_with_the_chemical_potential_shifted_by_eV": {"-0.2": 22.1, "-0.1": 20.6, "+0.1": 18.2, "+0.2": 17.6}, "conductivity_over_the_bulk's_if_all_states_had_one_lifetime": 0.511}}, "density_of_states_at_the_chemical_potential_per_eV_and_atom_of_the_conductor": 1.79, "the_bulk's_density_of_states": 1.74}}, "agreement_on_the_conductance_per_area": {"[011]": {"range_across_methods_as_percent_of_their_mean": 20, "it_is": "below the bulk's in every method"}, "[001]": {"range_across_methods_as_percent_of_their_mean": 23, "it_is": "below the bulk's in every method"}}, "inside_the_film": {"about": "In PBEsol. The shares of the conductance along [011] weigh each state by its projections on the atoms' spheres, which favour d orbitals.", "layers": 6, "spacings_of_the_top_layers_in_the_bulk_and_here_A": [[1.959, 1.905], [1.959, 1.949], [1.959, 1.958]], "percent_of_the_conductance_by_layer_from_the_top": [["Pt", 15.8], ["Pt", 17.2], ["Pt", 17.0], ["Pt", 17.0], ["Pt", 17.2], ["Pt", 15.8]]}, "structure_in_PBEsol": {"repeat_A": [[2.7698, 0.0, 0.0], [0.0, 2.7698, 0.0]], "currents'_directions": {"[011]": [1.0, 0.0, 0.0], "[001]": [0.707, 0.707, 0.0]}, "atoms_A": [["Pt", 1.385, 1.385, 7.566], ["Pt", 0.0, 0.0, 9.472], ["Pt", 1.385, 1.385, 11.421], ["Pt", 0.0, 0.0, 13.379], ["Pt", 1.385, 1.385, 15.328], ["Pt", 0.0, 0.0, 17.234]]}, "run_times": ["PBEsol relaxation of a bulk crystal, in VASP, 2 runs (1 atoms): 8 to 11 s each on 16 vCPUs (AMD EPYC).", "PBEsol bands of a bulk crystal, in VASP (1 atoms): 111 s on 16 vCPUs (AMD EPYC).", "r²SCAN relaxation of a bulk crystal, in VASP, 2 runs (1 atoms): 14 to 28 s each on 16 vCPUs (AMD EPYC).", "r²SCAN bands of a bulk crystal, in VASP (1 atoms): 319 s on 16 vCPUs (AMD EPYC).", "RPBE relaxation of a bulk crystal, in VASP, 2 runs (1 atoms): 6 to 22 s each on 16 vCPUs (AMD EPYC).", "RPBE bands of a bulk crystal, in VASP (1 atoms): 39 s on 16 vCPUs (AMD EPYC).", "PBEsol bands with spin–orbit coupling of a bulk crystal, in VASP (1 atoms): 564 s on 16 vCPUs (AMD EPYC).", "PBEsol relaxation of a film, in VASP, 3 runs (6 atoms): 49 to 349 s each on 16 vCPUs (AMD EPYC, Intel Xeon).", "PBEsol single point of a film, in VASP, 2 runs (6 atoms): 65 to 111 s each on 16 vCPUs (AMD EPYC).", "PBEsol bands of a film, in VASP (6 atoms): 1,071 s on 16 vCPUs (Intel Xeon).", "PBEsol single point of a bulk crystal, in VASP (1 atoms): 18 s on 16 vCPUs (AMD EPYC).", "r²SCAN bands of a film, in VASP (6 atoms): 3,171 s on 16 vCPUs (AMD EPYC).", "r²SCAN single point of a bulk crystal, in VASP (1 atoms): 30 s on 16 vCPUs (Intel Xeon).", "RPBE bands of a film, in VASP (6 atoms): 553 s on 16 vCPUs (AMD EPYC).", "RPBE single point of a bulk crystal, in VASP (1 atoms): 29 s on 16 vCPUs (AMD EPYC).", "PBEsol bands with spin–orbit coupling of a film, in VASP (6 atoms): 4,484 s on 16 vCPUs (Intel Xeon)."]}